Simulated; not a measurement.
{"formula": "CdSbS2Cl", "space_group": "Pnma", "property": "point defect", "of": {"defect": "Li on Cd's site"}, "method": {"name": "HSE06 supercell at one k-point, with the atoms held where r²SCAN left them after a search in PBEsol, and corrected for its size", "program": "VASP 6.6.1, with our DFT code for the band gap and the permittivities, and pydefect 0.10.1 for the correction"}, "notes": ["Charges from +1 to −1 were calculated, in a supercell of 60 atoms whose images lie 9.7 Å apart. There, at one mean-value k-point, away from Γ, VASP relaxed eight defect structures with PBEsol, and then, with r²SCAN, the best at each charge that the defect held. A relaxation stops, often at its first step in the second functional, once it is predicted to gain under 4 meV more in the first or 8 meV in the second, and that gain is counted. One that runs out of steps may have up to 50 meV left. The size correction (after Kumagai and Oba) uses a static permittivity of 14 to 63 by axis.", "Only the nearest neighbours are listed, so longer bonds may be left out.", "The remaining notes are on the crystal's structure and ground state.", "The gap in r²SCAN is typically 20 to 30% too narrow, by our tests."], "caution": "Some of these results are doubtful; see the notes after them.", "values": {"host_band_gap_eV": 2.41, "stable_charges": [0, -1], "transition_levels": [{"charges": "0/-1", "above_valence_band_eV": 0.05, "below_conduction_band_eV": 2.36, "kind": "shallow acceptor"}]}, "structure": {"cell": {"a": 9.689, "b": 3.923, "c": 12.589}, "sites": [["Cd", "4c", -0.0029, 0.25, 0.2321], ["Sb", "4c", 0.316, 0.25, 0.9654], ["S", "4c", 0.0516, 0.25, 0.6104], ["S", "4c", 0.2392, 0.25, 0.3324], ["Cl", "4c", 0.431, 0.25, 0.6084]], "relaxed_in": "r²SCAN", "starting_structure": "a measured one from the Crystallography Open Database"}, "ground_state": {"method": "r²SCAN", "program": "our DFT code", "energy_above_hull_meV_per_atom": 0, "magnetic_order": "none"}, "notes_on_the_results": {"notes": ["VASP then ran HSE06 on two of the defect's structures and on the perfect cell, with the atoms held. Those are the states that were stable in r²SCAN or might become so, and the hybrid hasn't tested any other charge. The valence-band top is the perfect cell's highest level, moved by r²SCAN's step from its k-point to the true top, and the gap of 2.4 eV is HSE06's by our DFT code. These values leave out spin–orbit coupling, which narrows the ground state's gap by 0.06 eV.", "As the Fermi level rises through the gap, the defect's charge goes from 0 to −1. (0/−1) is shallow: no deeper state of its hole was found, and a hydrogen-like model with a calculated band mass of 2.2 free-electron masses binds it by roughly 0.049 eV. No positive state was found to be stable in the gap.", "Counting from the valence-band top, the study from r²SCAN's energies, in the same gap, has (0/−1) shallow, about 0.049 eV from the valence-band top by a hydrogen-like model.", "At a charge of −1, it has 2 Cl at 2.38 Å and 2 S at 2.61 to 2.74 Å, where Cd had 2 Cl at 2.60 Å and 4 S at 2.63 to 2.83 Å (of which 2 S are now 3.06 to 3.10 Å away), and lies 0.3 Å off the site.", "In HSE06 some of the charge is in a band at a charge of 0, so that state is left out.", "These further numbers aren't settled. A state at a charge of 0 isn't counted, since some of the charge is in a band. If it is counted, then by HSE06's own states, at 0 and −1, (0/−1) lies 0.15 eV above the valence-band top. The energy of so spread a hole depends on the cell. At its one k-point, the perfect crystal's highest filled level lies 0.04 eV below the valence-band top, and the hole gains up to 0.09 eV by exchange with itself.", "A shallow level's depth isn't the hybrid's own, since the model takes its mass and permittivity from the study in r²SCAN. HSE06 often makes so wide a gap too narrow, by a few tenths of an eV or, in the widest, by over 2 eV, so levels may lie further from one edge or both than is given, and one just inside the true gap may be missed."], "on_the_method": {"known_error": "Only two deep acceptors' levels were checked, which were 0.06 and 0.13 eV deeper than measured."}}, "run_times": {"this_property": ["Our DFT code, r²SCAN single point, 2 runs (20 atoms): 15 s (20 k-points) and 27 s (84 k-points) on 4 vCPUs (AMD EPYC).", "Our DFT code, HSE06 single point with band energies (20 atoms, 24 k-points, bands at 3 k-points): 2.1 min on 32 vCPUs (AMD EPYC).", "Our DFT code, r²SCAN single point with band energies (20 atoms, 48 k-points, bands at 4 k-points): 20 s on 4 vCPUs (AMD EPYC).", "Our DFT code, r²SCAN DFPT Γ-point phonons, permittivity and Born charges with their ground state (20 atoms, 40 k-points, further k-points of its own for the field's response): 2.2 min on 16 vCPUs (AMD EPYC).", "pydefect, finite-size charge corrections, 15 runs: 2 to 4 s each on 4 vCPUs (AMD EPYC), summing to 41 s.", "Its runs, timed or not, include those on the perfect crystal, and the semilocal search for the defect's structures."]}}